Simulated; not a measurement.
{"formula": "LiLaMo2O8", "space_group": "I-4", "property": "refractive index and optical absorption", "method": {"name": "r²SCAN by independent particles, moved to HSE06's gap, without excitons, local fields, phonons or spin–orbit coupling", "program": "dft", "known_error": "In our tests on 54 crystals with direct gaps over 1.2 eV, it missed the refractive index measured below the gap by 3% on average, while Abbe numbers were about a quarter too high, and absorption near the edge was often only half the measured."}, "notes": ["r²SCAN misplaces the f levels of La, so the transitions from or to them are unreliable.", "The onsets share the error of HSE06's gap. In our tests on 35 oxides of early transition metals to which it gave over 4 eV, HSE06's gap was always wider than the measured one, mostly an edge of absorption, by 1.0 eV on average.", "The remaining notes are on the crystal's structure and ground state.", "In a wide-gap oxide of Ti, V, Nb, Ta, Mo or W, the gap in r²SCAN is typically 0 to 15% below the measured edge of absorption, by our tests."], "caution": "The crystal's structure or ground state is in some doubt; see the notes after the results.", "structure": {"cell": {"a": 5.305, "c": 11.429}, "sites": [["Li", "2a", 0, 0, 0], ["La", "2c", 0, 0.5, 0.25], ["Mo", "2b", 0, 0, 0.5], ["Mo", "2d", 0, 0.5, 0.75], ["O", "8g", 0.1437, 0.258, 0.8345], ["O", "8g", 0.1489, 0.7648, 0.4141]], "relaxed_in": "r²SCAN", "starting_structure": "a calculated one from the Alexandria database"}, "values": {"refractive_index_at_long_wavelengths": 2.08, "electronic_permittivity": 4.32, "refractive_index_at_589_nm": 2.13, "refractive_index_at_589_nm_by_polarisation": {"across c": 2.15, "along c": 2.09}, "birefringence_at_long_wavelengths": 0.053, "birefringence_at_589_nm": 0.057, "abbe_number": 28, "onset_of_direct_absorption_at_1_per_μm_eV": 5.03, "onset_above_band_gap_eV": 0.05, "onset_of_direct_absorption_at_10_per_μm_eV": 5.3, "direct_absorption_at_589_nm_per_μm": 0, "efficiency_of_an_ideal_solar_cell_0.5_μm_thick_by_direct_absorption_percent": 0.0}, "measured": ["Measured on LiLa(MoO4)2 (I41/a): refractive index 2.05 (single crystal, approximate, 2% Nd-doped laser crystal, listed for 1.06 um emission)."], "ground_state": {"method": "r²SCAN", "program": "dft", "energy_above_hull_meV_per_atom": 14, "magnetic_order": "none"}, "notes_on_the_results": {"notes": ["Every transition is moved up by 1.06 eV, which makes the least direct gap 5.00 eV, as in HSE06. That is also its band gap, to within 0.02 eV.", "The transition across r²SCAN's least direct gap, at Γ, is weak: its Kane energy 2|p|²/m is 0.03 eV, as a mean over polarisations (0.04 across c and 0.00 along c). That is summed over the 2 transitions within about 0.03 eV of the lowest. The first transition at that point whose mean Kane energy is 1 eV or more lies 0.72 eV higher.", "Some polarisation reaches 1 per μm at 5.02 eV, and at 5.14 eV all of them do, a spread of 0.12 eV. By axis, it is first reached at 5.02 eV across c and 5.14 eV along c.", "Up to 12 eV, the mean ε₂, smoothed by 0.1 eV, has peaks of 7.7 at 5.9 eV, 6.5 at 9.0 eV and 3.8 at 11.3 eV.", "The remaining notes are on the crystal's structure and ground state.", "Another structure of this formula, one from the Materials Project in space group Pbca, lies 14 meV per atom below the crystal."]}, "run_times": {"this_property": ["HSE06 single point with band energies (12 atoms, 32 k-points, bands at 4 k-points): 17 s on 16 vCPUs (Intel Xeon).", "r²SCAN single point with independent-particle optics (12 atoms, 128 k-points, 103 bands, k·p interpolation between the k-points): 60 s on 4 vCPUs (Intel Xeon).", "r²SCAN single point with independent-particle optics (12 atoms, 128 k-points, 1 k-point for the optics, 43 empty bands): 27 s on 4 vCPUs (Intel Xeon).", "Together these used 10 vCPU-minutes."]}}